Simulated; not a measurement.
{"series": "Sc on Cd's site in different crystals", "what_changes": "the host, in order of its band gap", "about": "These values are gathered from the members' own records, and the series may have further members that aren't given here. A pair of members is compared in the methods that have both. The methods disagree on it if two put it in opposite orders, each by more than any stated margin, and it's otherwise too close to tell if one is within that margin. Signs are counted likewise. A percentage is null where the mean size is within the margin. Agreement between methods doesn't show that they're right.", "quantities": [{"quantity": "the donor level, at which it stops being positive, in eV below the conduction-band bottom", "methods_and_checks": ["Each member is one guest atom in a supercell at one k-point, corrected for the cell's size, and usually by a larger cell in r²SCAN, which in narrow gaps has four. With VASP its structures were searched for in PBEsol and relaxed in r²SCAN, with rVV10 where that is named. The hybrids HSE06 and DD-RSH-CAM, in our DFT code, start mainly from those and from each other's, and r²SCAN's levels are set against HSE06's band edges, so the three aren't independent. Spin–orbit coupling is left out. Where an element has several sites, members may be on different ones. A value that isn't settled is left out, and the members' own records have further doubts. On 104 measured levels r²SCAN was 14% of the gap off on average, which passed our mark. It missed on 3d metals on a site and in Ge. On 105 measured levels HSE06 was 13% of the gap off on average, which passed our mark. It missed on 3d metals on a site, on interstitials and in Ge. On 98 measured levels DD-RSH-CAM was 16% of the gap off on average, which passed our mark. It missed on 3d metals on a site, on interstitials, in Ge, on single acceptors, on interstitial hydrogen and on 3d metals. The tests of the method as it's run here weren't blind: the calculation, and our rules for which values count, were refined after results on those cases had been seen, though nothing was fitted to them. In earlier blind tests against measurement, all three passed our mark on hydrogen and missed it on single donors, and r²SCAN passed it on 3d metals and missed it on single acceptors. A level in the gap is never negative, so the tally of signs says nothing here."], "members": [{"member": "CdSe (P6_3mc)", "note": "A hydrogen-like model gives it in each method.", "r²SCAN+rVV10": 0.02, "HSE06": 0.02, "DD-RSH-CAM": 0.02}, {"member": "CdTe (F-43m)", "note": "A hydrogen-like model gives it in each method.", "r²SCAN+rVV10": 0.01, "HSE06": 0.01, "DD-RSH-CAM": 0.01}, {"member": "CdS (F-43m)", "note": "A hydrogen-like model gives it in each method.", "r²SCAN": 0.03, "HSE06": 0.03, "DD-RSH-CAM": 0.03}, {"member": "CdS (P6_3mc)", "note": "A hydrogen-like model gives it in each method.", "r²SCAN+rVV10": 0.03, "HSE06": 0.03, "DD-RSH-CAM": 0.03}, {"member": "Mg3CdTe4 (P-43m)", "note": "It rests on a trapped carrier's orbital in r²SCAN+rVV10.", "r²SCAN+rVV10": 0.86, "HSE06": 0.61, "DD-RSH-CAM": 0.93}], "agreement": {"margin": 0.05, "all methods": {"on_each_member's_sign": {"agree": 1, "disagree": 0, "too_close_to_tell": 4}, "on_each_pair's_order": {"agree": 4, "disagree": 0, "too_close_to_tell": 6}}, "DD-RSH-CAM against HSE06": {"on_each_member's_sign": {"agree": 1, "disagree": 0, "too_close_to_tell": 4}, "on_each_pair's_order": {"agree": 4, "disagree": 0, "too_close_to_tell": 6}, "mean_difference": 0.064, "mean_absolute_difference_as_percent_of_the_mean_size": 45.7, "mean_absolute_difference_in_changes_between_members_as_percent_of_their_mean_size": 52.9}, "r²SCAN+rVV10 against HSE06": {"on_each_member's_sign": {"agree": 1, "disagree": 0, "too_close_to_tell": 3}, "on_each_pair's_order": {"agree": 3, "disagree": 0, "too_close_to_tell": 3}, "mean_difference": 0.0625, "mean_absolute_difference_as_percent_of_the_mean_size": 37.3, "mean_absolute_difference_in_changes_between_members_as_percent_of_their_mean_size": 41.4}}}, {"quantity": "formation energy from the elements at 0 K, with the Fermi level in mid-gap, in eV", "methods_and_checks": ["The guest comes from its element at 0 K, and any atom that it replaces returns to its own, so no compound limits their chemical potentials. The Fermi level is in the middle of HSE06's gap, and each method has its own lowest charge there. The elements have r²SCAN's structures and magnetic orders in each method, but for weak moments and moves worth under 0.05 eV, and any change that r²SCAN found in a larger supercell is added in each. Unless it's noted otherwise, the r²SCAN and rev-vdW-DF2 values are VASP's, shifted by our DFT code's difference from it on single points in r²SCAN. The HSE06 value comes from the same code and supercells as its levels, with no dispersion forces. The rev-vdW-DF2 value comes from single points in VASP on r²SCAN's structures and spins, at each charge within 0.5 eV of the lowest in r²SCAN. HSE06's and rev-vdW-DF2's formation energies haven't been checked against measurements."], "members": [{"member": "CdSe (P6_3mc)", "note": "HSE06's value rests on elemental Sc, and a hybrid is poorly suited to a metal with partly filled d bands.", "r²SCAN+rVV10": -2.66, "HSE06": -2.67, "rev-vdW-DF2": -2.5}, {"member": "CdTe (F-43m)", "note": "HSE06's value rests on elemental Sc, and a hybrid is poorly suited to a metal with partly filled d bands.", "r²SCAN+rVV10": -1.53, "HSE06": -1.47, "rev-vdW-DF2": -1.35}, {"member": "CdS (F-43m)", "note": "HSE06's value rests on elemental Sc, and a hybrid is poorly suited to a metal with partly filled d bands.", "r²SCAN": -3.17, "HSE06": -3.23, "rev-vdW-DF2": -3.01}, {"member": "CdS (P6_3mc)", "note": "HSE06's value rests on elemental Sc, and a hybrid is poorly suited to a metal with partly filled d bands.", "r²SCAN+rVV10": -3.12, "HSE06": -3.17, "rev-vdW-DF2": -2.97}, {"member": "Mg3CdTe4 (P-43m)", "note": "HSE06's value rests on elemental Sc, and a hybrid is poorly suited to a metal with partly filled d bands.", "r²SCAN+rVV10": -1.3, "HSE06": -1.24, "rev-vdW-DF2": -1.12}], "agreement": {"margin": 0.1, "all methods": {"on_each_member's_sign": {"agree": 5, "disagree": 0}, "on_each_pair's_order": {"agree": 9, "disagree": 0, "too_close_to_tell": 1}}, "rev-vdW-DF2 against HSE06": {"on_each_member's_sign": {"agree": 5, "disagree": 0}, "on_each_pair's_order": {"agree": 9, "disagree": 0, "too_close_to_tell": 1}, "mean_difference": 0.166, "mean_absolute_difference_as_percent_of_the_mean_size": 7.0, "mean_absolute_difference_in_changes_between_members_as_percent_of_their_mean_size": 4.9}, "r²SCAN+rVV10 against HSE06": {"on_each_member's_sign": {"agree": 4, "disagree": 0}, "on_each_pair's_order": {"agree": 6, "disagree": 0}, "mean_difference": -0.015, "mean_absolute_difference_as_percent_of_the_mean_size": 2.1, "mean_absolute_difference_in_changes_between_members_as_percent_of_their_mean_size": 5.7}}}]}